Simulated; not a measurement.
{"material": "amorphous SiO₂/largely crystalline HfO₂ with an oxide layer of 50% Al and 50% Ti, at 3.6×10¹⁴ cations/cm²", "family": "thinner and thicker dipole layers between amorphous silica and largely crystalline hafnia", "design": {"dopant": "Al", "codopant": "Ti", "share": 50, "cations": 4}, "added_cations_1e14_per_cm2": {"Al": 1.81, "Ti": 1.81}, "method": "Learned potentials made this structure. NEP89 quenched the two films, and PET-MAD relaxed them, and then, with every mass set to 25 u, melted the middle of the stack at 5000 K, held it at 3200 K for 4.5 ps, cooled it to 1400 K in 9 ps and then to 100 K, and relaxed it. r²SCAN at 500 eV (PAW, Γ point, dipole correction) then relaxed it for up to 12 steps, towards 0.12 eV/Å. Atoms tagged 0 stayed where the potentials put them, and those tagged 2 moved as one body. The undoped stacks' and crystalline oxides' values were calculated beforehand in the DFT code, with the same PAW files. A threshold shift is the vacuum step of a blank, which is the same stack with a layer of HfO₂, less this stack's. The blank's layer has as many cations as this one. What HSE06 adds to the blank is taken from a blank with eight. No cell was tested for whether bonds still join the silica to the hafnia.", "check_against_measurements": "At this dose the method failed its check. With La, Al and Y, mean shifts from the blank were 0.165 V off, where predicting no shift gives 0.166, though the three came out in the measured order. From the stack with no layer, which wasn't the check's zero, they were 0.05 V off. The measured values were interpolated or scaled from other doses, and the other elements and quantities are unchecked at this one. Measured with Al alone, in other stacks: +40 mV for each 10¹⁴/cm² (Suarez-Segovia et al., IEEE Electron Device Letters), and +0.12 V for 0.56 nm of its oxide (Zheng et al., IEEE Transactions on Electron Devices, 2022). Measured with Ti alone, in other stacks: about +0.25 V for 1 nm of its oxide (Maeng et al., Applied Physics Letters 96, 082905, 2010).", "limits": "There is no silicon channel, gate metal or fixed charge, and the layer was put at the interface by hand. The potentials have no explicit long-range electrostatics. PET-MAD's energies favour large dipoles more than r²SCAN's do, so it probably exaggerates differences between layers. The slab's free faces can set its gap. The melt's height is fixed by an assumed volume for each oxide, which the added thickness mostly repeats.", "note": "This is one small glass. Its step scatters from glass to glass by 0.6 to 1.2 V, depending on the layer, so only the mean of many is a prediction. A state's shares are as the DFT code divides it among the atoms, and another division would give other shares.", "zero_of_the_shifts": "The blank only adds HfO₂ to HfO₂, which should shift nothing, yet its vacuum step lies 0.21 ± 0.05 V from that of the stack with no layer, for an unknown cause. So the zero of these shifts is unsure by about that much, and those from the blank were mostly more negative than the measured ones.", "threshold_shift_of_all_cells_V": {"mean": 0.027, "standard_error": 0.071, "cells": 127, "mean_from_the_stack_with_no_layer": 0.244}, "r2SCAN": {"vacuum_step_hafnia_less_silica_eV": 0.828, "slab_gap_eV": 1.109, "highest_filled_state_shares": {"O": 0.95, "Si": 0.0, "Hf": 0.05, "Al": 0.0, "Ti": 0.0}, "lowest_empty_state_shares": {"O": 0.5, "Si": 0.48, "Hf": 0.0, "Al": 0.0, "Ti": 0.02}, "threshold_shift_V": -2.239, "largest_force_left_eV_per_angstrom": 0.061, "dopants": {"Al": {"effective_coordination_number": 4.42, "oxygen_bond_angstrom": 1.831, "share_of_its_oxygens_on_Si": 0.43, "share_of_its_oxygens_on_Hf": 0.57}, "Ti": {"effective_coordination_number": 3.86, "oxygen_bond_angstrom": 1.822, "share_of_its_oxygens_on_Si": 1.0, "share_of_its_oxygens_on_Hf": 0.0}}, "Si_O_Si_bridges": 39, "oxygens_on_one_Si": 17, "O_O_bonds": 0}, "structure_from_the_learned_potentials": {"cell_angstrom": [10.5, 10.5, 28.0], "elements": "O Si O Si O O Si Si O Si O Si O O O O Si O O O O Si Si O O O Si O O O O O Si O O O O Si O O O O Si O O Si Si Si O O O Si O O Si O O O O O O Si Si O O O O O Si Si Si Si O Hf O O Hf O O O Hf Hf O O O Hf O Hf O Hf O O Hf O O O O Hf O O O O O Hf Hf O O Hf Hf O O Hf Hf O Hf O O Hf O O O O O O O O Hf O Hf O Hf O O O O O O Hf O O O Hf Hf Hf Al O O Ti O Al O O Ti O O", "tags": "00111000011111000101011110011001010101110110101111110011011000000000001111222222211212111121222212111111212122222222212111122221112212121111211111111111111", "positions_angstrom": [[10.264, 2.8, 5.554], [2.263, 7.018, 7.098], [6.291, 7.843, 16.671], [6.518, 1.598, 13.07], [3.976, 6.0, 11.194], [3.798, 2.827, 8.343], [10.419, 5.594, 7.594], [8.931, 3.667, 6.062], [3.517, 6.931, 6.095], [4.146, 7.796, 14.02], [4.318, 0.935, 10.422], [3.872, 2.484, 10.01], [8.924, 4.411, 12.009], [0.591, 7.882, 18.426], [2.628, 7.058, 8.679], [5.298, 7.05, 7.919], [6.586, 6.3, 8.511], [4.08, 8.825, 15.245], [7.691, 7.498, 8.576], [8.67, 6.577, 10.773], [1.378, 5.684, 6.915], [2.047, 1.19, 14.682], [4.793, 2.226, 14.604], [9.039, 2.538, 10.038], [0.909, 0.464, 10.964], [4.754, 1.205, 6.402], [3.985, 2.627, 6.739], [5.972, 8.701, 10.396], [0.087, 2.539, 12.155], [5.816, 10.239, 8.372], [1.142, 0.468, 6.184], [4.347, 8.718, 12.651], [9.658, 3.0, 8.624], [2.216, 1.369, 13.052], [2.437, 2.69, 6.19], [5.451, 6.826, 14.357], [10.167, 6.987, 8.37], [8.137, 5.808, 12.163], [4.905, 3.606, 10.61], [6.258, 0.148, 12.35], [7.506, 3.908, 5.276], [2.37, 8.8, 10.675], [6.492, 8.774, 8.929], [3.308, 9.922, 7.494], [0.291, 5.399, 15.138], [5.055, 7.336, 6.332], [1.017, 9.605, 10.164], [10.025, 7.105, 10.062], [6.186, 5.716, 9.871], [7.905, 2.093, 12.43], [10.191, 8.691, 10.389], [6.274, 6.486, 15.696], [1.452, 8.335, 6.59], [1.031, 9.946, 8.59], [5.338, 5.105, 11.094], [2.39, 2.652, 10.692], [5.306, 8.948, 6.108], [5.984, 10.404, 17.152], [6.517, 5.343, 12.203], [5.923, 6.235, 5.466], [10.247, 4.506, 8.776], [1.723, 9.815, 7.169], [6.281, 4.722, 6.037], [6.855, 5.044, 7.527], [4.933, 3.802, 6.109], [8.547, 2.899, 7.445], [9.44, 5.187, 6.372], [0.447, 2.175, 8.039], [0.943, 2.064, 6.469], [4.836, 10.209, 7.066], [1.439, 1.782, 11.717], [9.101, 2.882, 11.652], [2.294, 4.824, 17.143], [0.574, 9.014, 16.454], [0.648, 6.422, 22.66], [0.642, 8.864, 22.722], [9.397, 2.476, 22.299], [2.393, 6.472, 20.702], [4.143, 6.421, 22.659], [2.394, 1.224, 20.718], [2.393, 7.718, 22.291], [4.17, 4.012, 17.225], [9.11, 7.749, 16.674], [9.394, 9.196, 20.909], [6.368, 1.583, 14.714], [5.896, 2.476, 22.299], [4.237, 0.036, 19.071], [5.945, 1.402, 18.576], [8.598, 6.641, 13.426], [2.228, 6.534, 18.419], [5.891, 6.476, 20.701], [3.878, 2.393, 18.337], [0.646, 5.059, 21.184], [2.394, 3.942, 20.902], [7.645, 8.864, 22.724], [0.645, 3.621, 22.718], [7.674, 0.042, 19.04], [9.394, 7.72, 22.292], [7.827, 2.512, 18.85], [4.114, 7.77, 18.394], [7.642, 7.83, 18.886], [5.513, 5.573, 16.85], [6.019, 2.955, 17.231], [9.492, 6.662, 18.581], [4.144, 10.311, 21.2], [0.571, 0.13, 19.179], [9.397, 6.472, 20.705], [0.525, 3.809, 16.544], [7.646, 10.312, 21.202], [5.896, 3.947, 20.904], [7.646, 1.179, 22.677], [2.395, 2.474, 22.3], [0.644, 10.311, 21.2], [9.398, 3.942, 20.9], [7.648, 5.058, 21.181], [0.648, 1.177, 22.676], [4.143, 8.862, 22.72], [9.532, 1.354, 18.458], [4.146, 1.176, 22.675], [7.688, 5.708, 15.631], [4.215, 5.276, 19.016], [0.182, 7.88, 14.793], [0.858, 2.441, 18.161], [5.896, 9.2, 20.912], [7.648, 3.621, 22.714], [5.895, 1.228, 20.718], [5.894, 7.718, 22.291], [2.835, 6.878, 13.835], [7.735, 9.218, 17.451], [1.444, 2.544, 15.34], [4.144, 5.058, 21.183], [2.394, 9.197, 20.909], [7.46, 5.266, 18.95], [9.395, 1.223, 20.719], [2.058, 7.394, 16.513], [7.643, 6.424, 22.655], [2.366, 10.071, 17.306], [2.32, 1.078, 18.654], [0.676, 5.444, 19.157], [5.067, 2.391, 12.956], [4.144, 3.619, 22.716], [7.808, 3.925, 17.383], [4.211, 9.32, 17.125], [5.862, 6.673, 18.633], [1.513, 6.707, 14.945], [9.247, 2.666, 16.727], [1.186, 10.405, 15.079], [2.568, 6.972, 10.492], [9.447, 10.3, 17.087], [9.318, 6.6, 15.065], [9.526, 5.092, 17.356], [0.877, 6.397, 10.704], [4.919, 9.939, 11.456], [4.361, 3.605, 15.267], [3.677, 1.12, 15.076]]}, "structure_after_r2SCAN": {"cell_angstrom": [10.5, 10.5, 28.0], "elements": "O Si O Si O O Si Si O Si O Si O O O O Si O O O O Si Si O O O Si O O O O O Si O O O O Si O O O O Si O O Si Si Si O O O Si O O Si O O O O O O Si Si O O O O O Si Si Si Si O Hf O O Hf O O O Hf Hf O O O Hf O Hf O Hf O O Hf O O O O Hf O O O O O Hf Hf O O Hf Hf O O Hf Hf O Hf O O Hf O O O O O O O O Hf O Hf O Hf O O O O O O Hf O O O Hf Hf Hf Al O O Ti O Al O O Ti O O", "tags": "00111000011111000101011110011001010101110110101111110011011000000000001111222222211212111121222212111111212122222222212111122221112212121111211111111111111", "positions_angstrom": [[10.264, 2.8, 5.554], [2.263, 7.018, 7.098], [6.329, 8.202, 16.461], [6.595, 1.779, 13.132], [4.002, 6.076, 11.23], [3.798, 2.827, 8.343], [10.419, 5.594, 7.594], [8.931, 3.667, 6.062], [3.517, 6.931, 6.095], [4.138, 8.056, 13.89], [4.464, 1.041, 10.41], [3.914, 2.541, 9.998], [8.996, 4.509, 12.009], [0.606, 8.225, 18.26], [2.628, 7.058, 8.679], [5.298, 7.05, 7.919], [6.586, 6.3, 8.511], [4.075, 9.134, 15.059], [7.691, 7.498, 8.576], [8.654, 6.577, 10.69], [1.378, 5.684, 6.915], [2.104, 1.468, 14.591], [4.836, 2.533, 14.556], [9.042, 2.58, 10.046], [0.901, 0.497, 10.956], [4.754, 1.205, 6.402], [3.985, 2.627, 6.739], [6.262, 8.887, 10.473], [0.154, 2.625, 12.101], [5.816, 10.239, 8.372], [1.142, 0.468, 6.184], [4.351, 8.916, 12.474], [9.658, 3.0, 8.624], [2.338, 1.506, 12.958], [2.437, 2.69, 6.19], [5.463, 7.114, 14.186], [10.167, 6.987, 8.37], [8.162, 5.885, 12.131], [4.898, 3.7, 10.573], [6.383, 0.256, 12.559], [7.506, 3.908, 5.276], [2.296, 8.792, 10.665], [6.592, 8.822, 8.96], [3.308, 9.922, 7.494], [0.308, 5.691, 14.959], [5.055, 7.336, 6.332], [0.979, 9.625, 10.171], [10.023, 7.129, 10.05], [6.182, 5.773, 9.885], [7.971, 2.213, 12.438], [10.136, 8.724, 10.351], [6.284, 6.819, 15.543], [1.452, 8.335, 6.59], [1.031, 9.946, 8.59], [5.346, 5.168, 11.122], [2.402, 2.66, 10.591], [5.306, 8.948, 6.108], [6.004, 10.756, 16.986], [6.56, 5.368, 12.199], [5.923, 6.235, 5.466], [10.247, 4.506, 8.776], [1.723, 9.815, 7.169], [6.281, 4.722, 6.037], [6.855, 5.044, 7.527], [4.933, 3.802, 6.109], [8.547, 2.899, 7.445], [9.44, 5.187, 6.372], [0.447, 2.175, 8.039], [0.943, 2.064, 6.469], [4.836, 10.209, 7.066], [1.479, 1.831, 11.66], [9.16, 2.979, 11.654], [2.305, 5.141, 16.969], [0.582, 9.327, 16.321], [0.67, 6.791, 22.485], [0.664, 9.232, 22.547], [9.419, 2.844, 22.124], [2.415, 6.84, 20.527], [4.165, 6.79, 22.484], [2.416, 1.592, 20.543], [2.415, 8.086, 22.116], [4.182, 4.368, 17.086], [9.123, 8.059, 16.521], [9.416, 9.565, 20.734], [6.421, 1.934, 14.752], [5.918, 2.844, 22.124], [4.263, 0.39, 18.882], [5.958, 1.755, 18.417], [8.633, 6.833, 13.296], [2.25, 6.864, 18.258], [5.913, 6.844, 20.526], [3.895, 2.739, 18.174], [0.668, 5.427, 21.009], [2.416, 4.31, 20.727], [7.667, 9.233, 22.549], [0.667, 3.989, 22.543], [7.702, 0.411, 18.853], [9.416, 8.088, 22.117], [7.863, 2.873, 18.697], [4.153, 8.135, 18.211], [7.646, 8.204, 18.722], [5.484, 5.953, 16.685], [6.033, 3.332, 17.1], [9.504, 6.997, 18.414], [4.166, 10.679, 21.025], [0.589, 0.48, 18.997], [9.419, 6.84, 20.53], [0.553, 4.113, 16.376], [7.668, 10.68, 21.027], [5.918, 4.315, 20.73], [7.668, 1.547, 22.502], [2.417, 2.842, 22.125], [0.666, 10.679, 21.026], [9.42, 4.31, 20.725], [7.67, 5.427, 21.006], [0.67, 1.545, 22.501], [4.164, 9.231, 22.545], [9.551, 1.684, 18.292], [4.168, 1.545, 22.5], [7.688, 6.024, 15.492], [4.223, 5.634, 18.838], [0.188, 8.181, 14.645], [0.894, 2.773, 17.974], [5.918, 9.569, 20.737], [7.67, 3.989, 22.54], [5.917, 1.596, 20.543], [5.916, 8.087, 22.116], [2.825, 7.15, 13.67], [7.748, 9.57, 17.281], [1.486, 2.854, 15.141], [4.166, 5.426, 21.008], [2.415, 9.565, 20.734], [7.494, 5.642, 18.763], [9.417, 1.591, 20.544], [2.076, 7.698, 16.346], [7.665, 6.792, 22.48], [2.379, 10.377, 17.163], [2.342, 1.412, 18.49], [0.697, 5.792, 18.972], [5.142, 2.538, 12.898], [4.166, 3.988, 22.541], [7.846, 4.255, 17.244], [4.232, 9.68, 16.953], [5.885, 7.043, 18.474], [1.51, 7.007, 14.802], [9.274, 2.986, 16.56], [1.206, 10.709, 14.96], [2.559, 7.0, 10.511], [9.464, 10.622, 16.913], [9.338, 6.892, 14.956], [9.562, 5.423, 17.177], [0.863, 6.419, 10.693], [5.147, 10.133, 11.475], [4.385, 3.95, 15.102], [3.725, 1.428, 15.055]]}, "run_times": ["melt and quench of 2 cells with the learned potential PET-MAD, 64 runs (155 atoms): 1,878 to 4,129 s each on 4 vCPUs (AMD EPYC, Intel Xeon).", "r²SCAN relaxation, 128 runs (155 atoms): 105 to 705 s each on 16 vCPUs (AMD EPYC, Intel Xeon).", "HSE06 single point, 4 runs (155 atoms): 358 to 824 s each on 16 vCPUs (AMD EPYC, Intel Xeon)."]}